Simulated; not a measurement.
{"formula": "Pt5S4", "space_group": "P2_1/c", "property": "band gap", "method": {"name": "HSE06, without phonons or spin–orbit coupling, but for the values that name the coupling", "program": "dft", "known_error": "In our tests HSE06 closed several narrow gaps, of up to 0.3 eV, and an optical one of 0.75 eV. A zero can also be false where the real crystal has a lower symmetry."}, "notes": ["The calculation keeps the crystal's symmetry, so it could miss a gap that needs orbitals or charges to order, or atoms to pair."], "structure": {"cell": {"a": 6.437, "b": 4.484, "c": 10.738, "beta": 101.64}, "sites": [["Pt", "2a", 0, 0, 0], ["Pt", "4e", 0.2236, 0.158, 0.6779], ["Pt", "4e", 0.3328, 0.6733, 0.9999], ["S", "4e", 0.0884, 0.1332, 0.3635], ["S", "4e", 0.4923, 0.5416, 0.3561]], "relaxed_in": "r²SCAN", "starting_structure": "a calculated one from the Open Quantum Materials Database"}, "values": {"band_gap_eV": 0.0, "band_gap_with_spin_orbit_eV": 0.0}, "ground_state": {"method": "r²SCAN", "program": "dft", "energy_above_hull_meV_per_atom": 73, "band_gap_eV": 0.0, "band_gap_with_spin_orbit_eV": 0.0, "magnetic_order": "none"}, "notes_on_the_results": {"notes": ["When HSE06 is made self-consistent with spin–orbit coupling, there is still no gap."]}, "run_times": {"this_property": ["HSE06 single point with band energies (18 atoms, 60 k-points, bands at 14 k-points): 5.9 min on 16 vCPUs (AMD EPYC).", "HSE06 single point (18 atoms, 60 k-points): 4.8 min on 16 vCPUs (AMD EPYC).", "r²SCAN+SOC single point with band energies (18 atoms, 100 k-points, with a search for the band edges over many further k-points): 1.9 min on 16 vCPUs (Intel Xeon).", "HSE06+SOC single point with band energies (18 atoms, 60 k-points, bands at 5 k-points): 13 min on 16 vCPUs (Intel Xeon).", "Together these used 6.8 vCPU-hours."]}}